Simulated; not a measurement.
{"formula": "YCo4B", "space_group": "P6/mmm", "property": "optical response and colour of a metal", "method": {"name": "r²SCAN", "program": "dft", "known_error": "In our tests on 21 metals, its reflectance near 633 nm missed the measured one by 4 percentage points in the median, but by 19 to 28 in copper, TiN and AuAl₂, and in an earlier test by 38 in VN."}, "notes": ["The spectrum is that of independent particles, without local fields or spin–orbit coupling. The free electrons' damping isn't calculated, but taken as 0.1 eV. The transitions between bands are smeared by 0.1 eV, and their lifetimes, which would smooth peaks and dips, are left out.", "A reflectance is a flat surface's at normal incidence, and the colour is that of its mirror reflection in daylight. They and ε are means over polarisations. The film is free-standing and has that mean ε, and the sunlight is AM1.5G. The sphere is far smaller than the wavelength, and a value for a range is a mean over photon energy.", "These are the figures of the magnetic order that is given, and can change much with that order. The plasma energy and colour can be far off if the moments are false. Its magnetic order, with its orbitals, has less symmetry than the structure, and so adds to any difference between polarisations. Domains, or warmth, would average that part out.", "The lowest plasmon is taken as the first energy at which ε₁ rises through zero with an ε₂ under 2, or under 5 if that zero is sharp. The strongest peak of energy loss can lie far higher. Over 8 eV ε₁ often grazes zero, so the plasmon can be many eV wide, and another zero could have counted. Its energy hasn't been tested against measurement.", "The remaining notes are on the crystal's structure and ground state.", "r²SCAN puts the magnetic metals Cr, Fe and Co too low in energy beside many of their compounds, so one that has been made can seem unstable, most of all where that element is among its competing phases.", "r²SCAN can give a metal moments that are too large, or that the real one lacks, and can choose the wrong order."], "caution": "The crystal's structure or ground state is in some doubt; see the notes after the results.", "structure": {"cell": {"a": 5.023, "c": 6.759}, "sites": [["Y", "1a", 0, 0, 0], ["Y", "1b", 0, 0, 0.5], ["Co", "2c", "1/3", "2/3", 0], ["Co", "6i", 0.5, 0, 0.2859], ["B", "2d", "1/3", "2/3", 0.5]], "relaxed_in": "r²SCAN", "starting_structure": "a measured one from the Crystallography Open Database"}, "values": {"unscreened_plasma_energy_of_free_electrons_eV": 3.3, "least_unscreened_plasma_energy_over_polarisations_eV": 2.79, "polarisation_of_plasmon_and_onset": "along c", "lowest_plasmon_eV": 9.2, "interband_onset_eV": null, "reflectance_percent": {"450 nm": 53, "550 nm": 58, "633 nm": 62, "650 nm": 62}, "permittivity_at_633_nm": {"ε1": -6.2, "ε2": 23}, "interband_ε2": {"0.5 eV": 73, "0.75 eV": 56, "1 eV": 48, "1.25 eV": 36, "1.5 eV": 31, "2 eV": 21, "3 eV": 14, "5 eV": 6.9}, "plasmonic_quality_−ε1/ε2_at_633_nm": 0.27, "colour_CIELAB": {"L*": 81, "a*": 1, "b*": 4, "C*": 5}, "sunlight_absorbed_by_an_opaque_piece_percent": 39, "daylight_through_a_10_nm_film_percent": 23, "width_of_hyperbolic_range_eV": 0.0, "absorption_of_a_small_sphere_in_water_um2_per_um3": {"400 to 700 nm": 16, "700 to 1350 nm": 4.2}, "mean_interband_ε2_from_800_to_2500_nm": 46}, "ground_state": {"method": "r²SCAN", "program": "dft", "energy_above_hull_meV_per_atom": 57, "magnetic_order": "ferromagnetic", "kind_of_order_is_decided_in_this_method": false}, "notes_on_the_results": {"notes": ["The free electrons' plasma energy is 3.30 eV (2.8 across c and 4.1 along c). The plasmon is given for light polarised along c, where the crystal conducts best. With the transitions between bands, the lowest plasmon lies at 9.20 eV, where that polarisation's ε₁ rises through zero and ε₂, with the free electrons' part, is 2.0. With such a loss a zero counts only if its width is under a fifth of its energy, and this one's width is 1.38 eV.", "For light polarised along c, the ε₂ of the transitions between bands is already over 1 at 0.3 eV, the lowest energy that is looked at, so no onset is given. A clear window, in which it stays under 1 just above the plasmon, is looked for only where the plasmon lies under 5 eV.", "At 633 nm, depending on the polarisation, the reflectance runs from 60 to 62%, a contrast of 2 points.", "The absorption of a small sphere of it in water has no strong, clear peak between 0.5 and 5 eV, but rises to 68 μm² per μm³ by 5 eV. The sphere's plasmon needs ε₁ near −3.5 and a small ε₂.", "From 0.33 eV to 0.92 eV, ε₁ is negative for one polarisation and positive for another, and that is the widest of several such stretches. But to count as hyperbolic it has to be larger in size than ε₂ in both, and no such range is 0.05 eV wide. Within that stretch it comes nearest at 0.68 eV, where ε is 4.5 + 63i across c and −17 + 61i along c.", "The remaining notes are on the crystal's structure and ground state.", "The magnetic order is undecided, since no other order was obtained on this structure.", "A distortion to a lower symmetry strains the crystal by up to 1.4% and shifts atoms by up to 0.03 Å, which is averaged out in the structure that is given."]}, "run_times": {"this_property": ["r²SCAN single point with independent-particle optics (12 atoms, 800 k-points, 98 empty bands, spin-polarised): 44 min on 16 vCPUs (AMD EPYC)."]}}